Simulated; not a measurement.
{"formula": "Sc6TiSe8", "space_group": "Fm-3m", "property": "band gap", "method": {"name": "HSE06, without phonons or spin–orbit coupling", "program": "dft", "known_error": "In our tests HSE06 left no gap in two magnets that are measured to have one of about 1 eV or more."}, "notes": ["The calculation keeps the crystal's symmetry, so it could miss a gap that needs orbitals or charges to order, or atoms to pair.", "The remaining notes are on the crystal's structure and ground state.", "Without a U, r²SCAN can turn an insulating sulfide or selenide with moments into a metal, as r²SCAN did GaV₄S₈ in our tests, though most such metals had no gap in HSE06 either.", "r²SCAN can give a metal moments that are too large, or that the real one lacks, and can choose the wrong order."], "caution": "Some of these results are doubtful; see the notes after them.", "structure": {"cell": {"a": 10.839}, "sites": [["Sc", "24d", 0, 0.25, 0.25], ["Ti", "4a", 0, 0, 0], ["Se", "8c", 0.25, 0.25, 0.25], ["Se", "24e", 0.2497, 0, 0]], "relaxed_in": "r²SCAN", "starting_structure": "a calculated one from the Alexandria database"}, "values": {"band_gap_eV": 0.0}, "ground_state": {"method": "r²SCAN", "program": "dft", "energy_above_hull_meV_per_atom": 31, "band_gap_eV": 0.0, "magnetic_order": "antiferromagnetic"}, "notes_on_the_results": {"notes": ["HSE06's state is the lower of two that were found with the d or f orbitals filled differently, by 10 meV per atom."]}, "run_times": {"this_property": ["HSE06 single point with band energies, 2 runs (30 atoms, 18 k-points, bands at 7 k-points, spin-polarised): 17 to 27 min each on 32 vCPUs (Intel Xeon).", "PBEsol+U single point, 2 runs (30 atoms, 4 k-points, spin-polarised): 32 s to 3.5 min each on 4 vCPUs (AMD EPYC).", "PBEsol+U search for the lowest filling of the orbitals (30 atoms, 4 k-points, spin-polarised, light settings): 11 min on 4 vCPUs (AMD EPYC).", "PBEsol+U single point, 3 runs (30 atoms, 4 k-points, spin-polarised): 11 to 14 s each on 4 vCPUs (AMD EPYC), summing to 38 s.", "Together these used 24 vCPU-hours."]}}